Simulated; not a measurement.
{"formula": "RhAsSe", "space_group": "P2_13", "property": "band gap", "method": {"name": "HSE06, without phonons or spin–orbit coupling, but for the values that name the coupling", "program": "dft"}, "notes": ["HSE06's band edges were sought on its k-mesh, at points where the ground state's bands lie at or near their edges, and where its own levels pointed to a narrower gap. So a place that symmetry doesn't fix is usually taken from those bands, and is only rough.", "Coordinates of k are in the reciprocal axes of the conventional cell."], "values": {"band_gap_eV": 1.5, "gap_type": "indirect", "valence_top_at": "near k = (0.4, 0, 0.37)", "conduction_bottom_at": "near k = (0.45, 0.45, 0.45)", "least_direct_gap_eV": 1.95, "least_direct_gap_at": "near k = (0.37, 0.08, 0.3)", "band_gap_with_spin_orbit_eV": 1.49}, "structure": {"cell": {"a": 5.969}, "sites": [["Rh", "4a", 0.005, 0.005, 0.005], ["As", "4a", 0.6182, 0.6182, 0.6182], ["Se", "4a", 0.3828, 0.3828, 0.3828]], "relaxed_in": "r²SCAN", "starting_structure": "a calculated one from the Materials Project"}, "ground_state": {"method": "r²SCAN", "program": "dft", "energy_above_hull_meV_per_atom": 10, "band_gap_eV": 1.08, "magnetic_order": "none"}, "notes_on_the_results": {"notes": ["The gap with spin–orbit coupling is HSE06's, less the 0.01 eV that the coupling takes from the gap in r²SCAN on this structure.", "The remaining notes are on the crystal's structure and ground state.", "The crystal lies 10 meV per atom above another structure of this formula, one from Alexandria in space group Pca2_1."], "on_the_method": {"known_error": "In our tests on 13 compounds of Ru, Rh or Os without moments, to which it gave under 2.3 eV, HSE06's gap was always wider than the measured one, by 0.35 eV on average."}}, "run_times": {"this_property": ["HSE06 single point with band energies (12 atoms, 5×5×5 k-mesh, bands at 6 k-points): 81 s on 16 vCPUs (AMD EPYC).", "r²SCAN+SOC single point with band energies (12 atoms, 54 k-points, with a search for the band edges over many further k-points): 39 s on 16 vCPUs (AMD EPYC).", "Together these used 32 vCPU-minutes.", "Of these, the runs added for a study of the band edges with spin–orbit coupling (methods run: r²SCAN+SOC) used 10 vCPU-minutes.", "A calculation may also rest on runs that weren't added for it."]}}